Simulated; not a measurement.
{"formula": "K2CuGa3Se6", "space_group": "C2/c", "property": "the band gap in LAK, TASK, mTASK or HLE17, semilocal stand-ins for a hybrid", "method": {"name": "a meta-GGA made for gaps, starting from the crystal as relaxed in r²SCAN+rVV10", "program": "VASP 6.6.1", "settings": {"functional": "mTASK"}, "run_in": "mTASK", "in_general": "Each meta-GGA is self-consistent on the ground state's structure and magnetic order, without spin–orbit coupling. Against measured gaps, our mean signed errors for s–p semiconductors and for insulators over 4.5 eV were: TASK +0.1 and −0.5 eV, mTASK +0.4 and +0.5, LAK −0.2 and −2.4, HLE17 −0.3 and −1.7, and r²SCAN −0.6 and −2.5. All were low for oxides with empty d shells, and TASK averaged −0.7 in oxides and fluorides. VASP gives the levels, and our own scripts find the band edges. Any check in GPAW calls Libxc through a wrapper of our own for LAK and HLE17, and makes some of its PAW files afresh."}, "values": {"band_gap_in_mTASK_in_eV": 2.44, "excess_of_the_least_direct_gap_over_the_band_gap_in_mTASK_in_eV": 0}, "structure": {"cell": {"a": 10.986, "b": 11.01, "c": 20.649, "beta": 97.7}, "sites": [["K", "8f", 0.0861, 0.1924, 0.0811], ["K", "8f", 0.1706, 0.4331, 0.4187], ["Cu", "8f", 0.2505, 0.3129, 0.2501], ["Ga", "4e", 0, 0.0576, 0.25], ["Ga", "4e", 0, 0.5679, 0.25], ["Ga", "8f", 0.0336, 0.1874, 0.8817], ["Ga", "8f", 0.2173, 0.437, 0.6192], ["Se", "8f", 0.0867, 0.3003, 0.5484], ["Se", "8f", 0.1008, 0.4336, 0.1814], ["Se", "8f", 0.114, 0.0569, 0.6798], ["Se", "8f", 0.1349, 0.1922, 0.3186], ["Se", "8f", 0.1497, 0.3177, 0.82], ["Se", "8f", 0.1887, 0.0741, 0.9518]], "relaxed_in": "r²SCAN+rVV10", "starting_structure": "a measured one from the Crystallography Open Database"}, "notes_on_the_results": {"notes": ["Band gap in mTASK, by VASP, on the structure that r²SCAN+rVV10 gave: 2.44 eV, direct, at Γ.", "Band gap in r²SCAN+rVV10 itself, by our DFT code in the ground state: 1.66 eV, direct, at Γ."]}, "run_times": {"this_calculation": ["VASP, mTASK ground state and band-edge search (48 atoms, 9 k-points): 6.8 h on 16 vCPUs (Intel Xeon)."]}}